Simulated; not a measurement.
{"formula": "BiIn3Te6", "space_group": "P2_1/m", "property": "point defect", "of": {"defect": "In on Bi's site"}, "method": {"name": "HSE06 supercell at one k-point, with the atoms held where r²SCAN+rVV10 left them after a search in PBEsol, and corrected for its size", "program": "VASP 6.6.1, with our DFT code for the band gap and the permittivities, and pydefect 0.10.1 for the correction", "known_error": "This sort of defect wasn't checked systematically, but donors' levels deeper than 0.1 eV were 0.3 eV from measured ones on average, and anion vacancies' 0.5 eV; those tests had no host whose gap r²SCAN closes."}, "notes": ["Only the nearest neighbours are listed, so longer bonds may be left out.", "The remaining notes are on the crystal's structure and ground state.", "Without spin–orbit coupling, the gap in r²SCAN+rVV10 of a compound of Pb, Bi or Po can be far wider than the real one, as it is in PbTe and Bi₂Te₃."], "caution": "Some of these results are doubtful; see the notes after them.", "structure": {"cell": {"a": 12.458, "b": 4.265, "c": 13.889, "beta": 116.92}, "sites": [["Bi", "2e", 0.2268, 0.25, 0.2398], ["In", "2e", 0.2086, 0.25, 0.9373], ["In", "2e", 0.4576, 0.25, 0.6641], ["In", "2e", 0.8454, 0.25, 0.3108], ["Te", "2e", 0.0066, 0.25, 0.7225], ["Te", "2e", 0.2067, 0.25, 0.5665], ["Te", "2e", 0.4352, 0.25, 0.1875], ["Te", "2e", 0.6366, 0.25, 0.5903], ["Te", "2e", 0.6503, 0.25, 0.1016], ["Te", "2e", 0.8723, 0.25, 0.961]], "relaxed_in": "r²SCAN+rVV10", "starting_structure": "a calculated one from the Alexandria database"}, "values": {"host_band_gap_eV": 0.24, "stable_charges": [0, -1, -2], "further_charges_may_be_stable": true, "transition_levels": [{"charges": "0/-1", "above_valence_band_eV": null, "below_conduction_band_eV": null}, {"charges": "-1/-2", "above_valence_band_eV": null, "below_conduction_band_eV": null}]}, "ground_state": {"method": "r²SCAN+rVV10", "program": "our DFT code", "energy_above_hull_meV_per_atom": 69, "magnetic_order": "none"}, "notes_on_the_results": {"notes": ["Charges from 0 to −2 were calculated, in a supercell of 60 atoms whose images lie 12.5 Å apart. There, at one mean-value k-point, away from Γ, VASP relaxed ten defect structures with PBEsol, and then, with r²SCAN+rVV10, the best at each charge that the defect held. A relaxation stops, often at its first step in the second functional, once it is predicted to gain under 4 meV more in the first or 8 meV in the second, and that gain is counted. One that runs out of steps may have up to 50 meV left. The size correction (after Kumagai and Oba) uses a static permittivity of 19 to 107 by axis, from our DFT code's perturbation theory with r²SCAN. That functional gives this crystal a direct gap of only 0.51 eV, so the permittivity is a rough one, from a coarse k-mesh that avoids the points of high symmetry.", "VASP then ran HSE06 on three of the defect's structures and on the perfect cell, with the atoms held. Those are the states that were stable in r²SCAN or might become so, and the hybrid hasn't tested any other charge. The valence-band top is the perfect cell's highest level, moved by r²SCAN's step from its k-point to the true top, and the gap of 0.2 eV is HSE06's by our DFT code. Spin–orbit coupling is left out, and may narrow that gap by up to about 1 eV.", "A carrier is widely spread in the hybrid. In so small a cell its exchange with itself and the size correction then make its level too deep, so that isn't settled. In our tests such acceptors came out 0.15 to 0.35 eV deeper than measured.", "As the Fermi level rises through the gap, the defect's charge goes from 0 to −1, then −2. (0/−1) isn't settled, and came out 0.10 eV above the valence-band top and 0.14 eV below the conduction-band bottom. (−1/−2) isn't settled, and came out 0.22 eV above the valence-band top and 0.02 eV below the conduction-band bottom. No positive state was found to be stable in the gap.", "Counting from the valence-band top, the study from r²SCAN+rVV10's energies, in the same gap, has (0/−1) not settled; (−1/−2) at 0.01 eV.", "At a charge of −2, it has 7 Te at 3.13 to 3.66 Å, where Bi had 7 Te at 3.00 to 3.83 Å. At a charge of −1, with one unpaired electron and 73% of the atoms' spin on six Te, it has 7 Te at 3.16 to 3.61 Å, where Bi had 5 Te at 3.00 to 3.28 Å. At a charge of 0, it has 7 Te at 3.15 to 3.63 Å, where Bi had 6 Te at 3.00 to 3.83 Å.", "At a charge of 0 a carrier has a wide orbital, which in so small a cell gains up to 0.07 eV too much by exchange with itself, so it may be bound that much less.", "No run was made at a positive charge, since the search stops where PBEsol shows no level of the defect's own for more holes, so such a state isn't ruled out. That near the conduction-band bottom, and at so high a charge, (−1/−2) may not lie in the gap at all, given the error of the correction for the cell's size. Not every starting structure settled in the search for a distortion that traps a hole at a charge of −2, so a lower state at a charge of −1 may have been missed.", "The remaining notes are on the crystal's structure and ground state.", "Spin–orbit coupling takes the ground state's density of states at the Fermi level from 0.00 to 0.02 per eV per atom."]}, "run_times": {"this_property": ["Our DFT code, r²SCAN single point (20 atoms, 18 k-points): 22 s on 4 vCPUs (AMD EPYC).", "Our DFT code, r²SCAN single point (20 atoms, 70 k-points): 16 s on 16 vCPUs (AMD EPYC).", "Our DFT code, r²SCAN single point with band energies, 4 runs (20 atoms, 40 k-points): from 16 s (bands at 15 k-points) to 37 s (bands at 83 k-points) on 16 vCPUs (AMD EPYC), summing to 91 s.", "Our DFT code, HSE06 single point with band energies, 5 runs (20 atoms, 18 k-points): from 5.8 min (bands at 10 k-points) to 11 min (bands at 6 k-points) on 32 vCPUs, summing to 41 min.", "Our DFT code, r²SCAN single point with band energies (20 atoms, 48 k-points, bands at 4 k-points): 16 s on 16 vCPUs (AMD EPYC).", "Our DFT code, r²SCAN DFPT permittivity and Born charges with their ground state (20 atoms, 15 k-points): 6.9 min on 16 vCPUs (AMD EPYC).", "Our DFT code, r²SCAN DFPT Γ-point phonons with their ground state (20 atoms, 15 k-points): 40 min on 16 vCPUs (AMD EPYC).", "pydefect, finite-size charge corrections, 10 runs: 2 to 3 s each on 4 vCPUs, summing to 24 s.", "Its runs, timed or not, include those on the perfect crystal, and the semilocal search for the defect's structures."]}}